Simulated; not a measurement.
{"formula": "TiSn(BO3)2", "space_group": "R-3", "property": "spin–orbit splittings at the band edges", "method": {"name": "r²SCAN with spin–orbit coupling", "program": "dft", "known_error": "In our tests on 11 semiconductors with no atom heavier than tellurium, r²SCAN's split-off energies were typically 5% under the measured ones (in Carrier and Wei, arXiv:cond-mat/0403409), while its gaps are usually too narrow, and its spin splittings have had only one test against measurement (Sakano et al., arXiv:1205.3005)."}, "notes": ["The bands, and so the gap, were made self-consistent with spin–orbit coupling, with no atom moved.", "The crystal has an inversion, which with time reversal keeps every level twofold, so no band's spins are split.", "Coordinates of k are in the reciprocal axes of the conventional cell.", "The remaining notes are on the crystal's structure and ground state.", "The gap in r²SCAN is typically 20 to 30% too narrow, by our tests."], "structure": {"cell": {"a": 4.898, "c": 16.073}, "sites": [["Ti", "3a", 0, 0, 0], ["Sn", "3b", 0, 0, 0.5], ["B", "6c", 0, 0, 0.264], ["O", "18f", 0.0266, 0.4233, 0.4048]], "relaxed_in": "r²SCAN", "starting_structure": "a calculated one, made by putting other elements into a structure from the Materials Project or the Crystallography Open Database and relaxing it with the learned potential PET-OMat"}, "values": {"r²SCAN_gap_without_the_coupling_eV": 2.18, "r²SCAN_gap_with_the_coupling_eV": 2.18, "valence_top_at": "near k = (0.28, 0.12, 0.7)", "conduction_bottom_at": "zone-boundary point k = (0, 0, 1.5)", "valence_spin_splitting_meV": 0, "valence_spin_splitting_coefficient_α_eV_Å": 0, "conduction_spin_splitting_meV": 0, "conduction_spin_splitting_coefficient_α_eV_Å": 0}, "ground_state": {"method": "r²SCAN", "program": "dft", "energy_above_hull_meV_per_atom": 66, "magnetic_order": "none"}, "notes_on_the_results": {"notes": ["Without the coupling, the conduction edge at the zone-boundary point k = (0, 0, 1.5) has three levels within 60 meV. With it, the second pair of levels there lies 59 meV higher than the first, and the third 64 meV higher. The closest fit to one threefold level has a split-off energy of 7.5 meV. That doesn't count as a value, since unrelated levels can fit so small an energy by chance.", "Without the coupling, the valence edge isn't a threefold level that lies clear of the other bands, so it gets no split-off energy."]}, "run_times": {"this_property": ["r²SCAN+SOC single point with band energies (10 atoms, 98 k-points, with a search for the band edges over many further k-points): 7 s on 16 vCPUs (AMD EPYC)."]}}